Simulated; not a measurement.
{"step": "AlF3* → AlF2* + F*", "face": "Rh(111)", "about": "Part of a network of reactions for the thermal atomic layer deposition of Rh on itself. The slab was cut from the crystal at rev-vdW-DF2's lattice (a = 3.811 Å), and is 6.6 Å thick, with its lowest 50% of atoms held. In rev-vdW-DF2's tests of this slab with Cl, CO and an adatom, a finer k-mesh than the energies' moved an energy of adsorption by up to 0.01 eV (0.6%), a wider cell (where the site was the same) by 0.04 eV (2.1%), and more held layers by 0.06 eV (3.0%), where the percentages are of those energies' mean size. The clean slab has no moment in rev-vdW-DF2, but r²SCAN+rVV10 has a magnetic state that is 3 meV an atom lower, which isn't used.", "method": "Plane-wave PAW DFT in our DFT code. rev-vdW-DF2 made the structures and vibrations, from starts that learned potentials proposed, and r²SCAN+rVV10, optB88-vdW and RPBE are single points on those structures. optB88-vdW is close kin to rev-vdW-DF2, so their agreement shows little, and RPBE has no dispersion, so it binds large fragments too weakly. A star marks what is adsorbed. Each fragment is alone in its cell on a clean face, where a film that grows is crowded and rough. Energies are electronic, with no zero-point energy unless they say so. The slab is Rh64, with its lowest 32 atoms held, in a cell of 1.01 nm² by 22.5 Å, with a dipole correction. Its k-mesh is 2×2 shifted for structures and 3×3 shifted for energies, which are extrapolated from a Gaussian smearing of 0.2 eV. Each energy had a search for lower electronic states. rev-vdW-DF2's also tested for a magnet, and the other methods have spin only where it found one. Wavenumbers are with the slab held still, so by the reduced mass the stretch of a bond to one of its atoms is too low, by up to about half where that atom is much the lighter. Reactants and products are each at their lowest found, and apart, from runs that aren't among those timed here. Free molecules and solids were relaxed in rev-vdW-DF2 too, in cells and meshes of their own, and each method has one cutoff for them and the slab. Atoms count as bonded within 1.22 times the sum of their covalent radii plus 0.1 Å, and hollows of different stacking aren't told apart.", "search": "The learned potential PET-MAD began 18 scans and 40 guesses with the bonds half made, and refined the lowest, which it also tried at 24 other places. Another learned potential climbed from 32 copies of the lowest tops. DFT tried 4 of the lowest paths, and a lower one may exist. Moves between sites and conformers are taken to be faster than the step. One calculator jumped between all these structures, which is the likely cause of any warning on its trajectory's energy.", "known_errors": ["Against 15 barriers of small molecules on Ru, Rh, Ir and NiAl, derived from measurements (three are those of functionals that match molecular beams, one of them RPBE), the mean absolute error was 0.41 eV (46% of the mean size) in rev-vdW-DF2, 0.50 (55%) in r²SCAN+rVV10, 0.35 (39%) in optB88-vdW and 0.16 (18%) in RPBE. On average rev-vdW-DF2 put the 7 from the gas 0.56 eV (77%) too low, the 5 splittings on the surface 0.29 eV (31%) too low and the 3 recombinations 0.28 eV (22%) too high. In rev-vdW-DF2, 29 differences between them of over 0.2 eV (0.87 on average) were 58% off, and 86% had the right sign. So rev-vdW-DF2 missed our pass mark (0.2 eV and 25%, with differences under 50% off and 85% right in sign). RPBE met it. Trends between faces are barely tested. No measured case had a halogen, a precursor or a large ligand, or was on Mo or a silicide.", "In all 26 whole reactions that were checked against tabulated enthalpies (of metal halides, carbonyls and RuO₄), all four methods put the way from the gaseous precursor to the film too far uphill, by a mean 1.6 to 1.9 eV a molecule (47% to 57% of the mean size). Their spread doesn't show this error, and how it's shared among the steps is unknown.", "A random 162 steps were searched again on PET-MAD alone, about three times as hard and from another seed. In rev-vdW-DF2 its top was over 0.1 eV lower (about 14% of a typical barrier) in 24, and that much higher in 11. Only 10 of the lower ones were converged saddles that lead to the products, and those were at most 0.5 eV lower.", "As a test of the program alone, VASP made r²SCAN+rVV10 single points on the same structures for 1099 steps of smaller fragments without spin. Its barriers differed from our DFT code's by a mean 0.004 eV (0.6% of their mean size), and by at most 0.03."], "outcome": "The top is a saddle that was converged on DFT's forces, with a negative curvature along its mode. DFT relaxations from its two sides gave the structures before and after it. Those could stop at 0.05 eV/Å, so either may be a shelf and no true minimum.", "top_above_the_reactants_eV": {"rev-vdW-DF2": 1.16, "r²SCAN+rVV10": 1.2, "optB88-vdW": 1.19, "RPBE": 1.18, "range": "0.04 eV, 3% of their mean size (0.04 eV without RPBE)"}, "top_above_the_free_molecule_eV": {"rev-vdW-DF2": -0.1, "r²SCAN+rVV10": -0.49, "optB88-vdW": -0.13, "RPBE": 0.62, "range": "1.11 eV, 331% of their mean size (0.39 eV without RPBE)", "signs": "differ, but only by RPBE's"}, "reaction_energy_eV": {"rev-vdW-DF2": 1.06, "r²SCAN+rVV10": 1.08, "optB88-vdW": 1.11, "RPBE": 1.09, "range": "0.05 eV, 5% of their mean size (0.05 eV without RPBE)", "signs": "agree"}, "rates": {"about": "By transition-state theory, at kT/h over the highest in free energy of the top and the two sides, with no tunnelling, diffusion or count of equivalent paths. Where two fragments meet, a constant is per site, and is to be multiplied by both coverages. The adsorbate's atoms vibrate harmonically on a rigid slab, with imaginary modes and those under 50 cm⁻¹ raised to that, which understates the entropy of what is loosely bound.", "°C": [200, 300, 400], "forward": {"rev-vdW-DF2_zero_point_change_to_the_top_eV": -0.04, "rev-vdW-DF2_prefactor_over_the_top_at_300_°C_per_s": "1.2e+13", "log10_rate_constant_per_s": {"rev-vdW-DF2": [1.1, 3.2, 4.7], "r²SCAN+rVV10": [0.6, 2.8, 4.4], "optB88-vdW": [0.7, 2.9, 4.4], "RPBE": [0.9, 3.1, 4.6], "range": [0.5, 0.4, 0.3], "range_without_RPBE": [0.5, 0.4, 0.3]}}, "backward": {"rev-vdW-DF2_zero_point_change_to_the_top_eV": -0.01, "rev-vdW-DF2_prefactor_over_the_top_at_300_°C_per_s": "3.5e+12", "log10_rate_constant_per_s": {"rev-vdW-DF2": [11.5, 11.7, 11.8], "r²SCAN+rVV10": [11.2, 11.5, 11.6], "optB88-vdW": [11.7, 11.8, 11.9], "RPBE": [11.7, 11.9, 12.0], "range": [0.5, 0.4, 0.4], "range_without_RPBE": [0.5, 0.3, 0.3]}}, "from_the_gas": {"about": "Of an ideal gas that is trapped at every collision, and then either leaves or takes this step, on 15 sites a nm².", "collisions_per_site_and_s_at_10_Pa": [8800.0, 8000.0, 7400.0], "log10_chance_per_collision": {"rev-vdW-DF2": [-2.2, -2.2, -2.2], "r²SCAN+rVV10": [0.0, 0.0, -0.1], "optB88-vdW": [-1.9, -2.0, -2.0], "RPBE": [-9.8, -8.5, -7.6], "range": [9.8, 8.5, 7.5], "range_without_RPBE": [2.2, 2.2, 2.1]}}}, "in_rev-vdW-DF2": {"apart": {"AlF3*": "Al to 3 Rh; F to 1 Rh (×2)", "AlF2*": "Al to 3 Rh", "F*": "F to 3 Rh"}, "along_the_path": {"before": {"eV_against_the_top_on_the_structures_mesh": -1.12, "parting_Al1–F4_Å": 1.73, "bonded": "Al to 3 Rh; F to 1 Rh (×2)"}, "top": {"eV_against_the_top_on_the_structures_mesh": 0.0, "parting_Al1–F4_Å": 2.74, "bonded": "Al to 3 Rh; F to 2 Rh"}, "after": {"eV_against_the_top_on_the_structures_mesh": -0.02, "parting_Al1–F4_Å": 3.21, "bonded": "Al to 3 Rh; F to 3 Rh"}}, "at_the_top": {"bonds_to_the_slab_Å": {"Al1–Rh(s)": [2.49, 2.55, 2.9], "F4–Rh(s)": [2.12, 2.27]}, "own_bonds_Å": {"Al1–F2": 1.66, "Al1–F3": 1.7}, "bader_charge_e": -0.02, "bader_charges_e": {"Al1": 2.31, "F2": -0.86, "F3": -0.84, "F4": -0.63}, "work_function_eV": {"clean": 5.43, "with_it": 6.24}, "d_band_centre_of_the_bonded_atoms_when_clean_eV": -1.77, "largest_move_of_a_slab_atom_Å": 0.06, "wavenumbers_cm-1": "98i 45 71 83 92 98 157 173 291 358 674 837", "structure_Å": "Al1 0.00 0.00 2.11; F2 0.11 -1.07 3.37; F3 -0.18 1.64 2.53; F4 -2.67 -0.50 1.77; Rh(s) -1.45 -0.33 0.05; Rh(s) 1.31 -0.35 0.02; Rh(s) -0.07 2.03 0.04; Rh(s) -4.12 -0.31 0.03"}}, "notes": ["No barrier was sought between the gas and its adsorbed state."], "run_times": ["a search for a fragment's poses with the learned potential PET-MAD (68 atoms): 431 s on 16 vCPUs (AMD EPYC).", "a search for a step's saddles with the learned potential PET-MAD (68 atoms): 409 s on 16 vCPUs (Intel Xeon).", "rev-vdW-DF2 search for a saddle and its ends in our DFT code, with the learned potential PET-MAD choosing the steps, 2 runs (68 atoms): 271 to 830 s each on 16 vCPUs (AMD EPYC, Intel Xeon).", "rev-vdW-DF2 relaxation of a slab in our DFT code (64 atoms): 27 s on 16 vCPUs (AMD EPYC).", "rev-vdW-DF2 single point on a slab in our DFT code, with a search for lower electronic states, 3 runs (64 to 68 atoms): 21 to 664 s each on 16 vCPUs (AMD EPYC).", "r²SCAN+rVV10 single point on a slab in our DFT code, with a search for lower electronic states, 2 runs (64 to 68 atoms): 103 to 225 s each on 16 vCPUs (AMD EPYC).", "optB88-vdW single point on a slab in our DFT code, with a search for lower electronic states, 2 runs (64 to 68 atoms): 43 to 64 s each on 16 vCPUs (AMD EPYC, Intel Xeon).", "RPBE single point on a slab in our DFT code, with a search for lower electronic states, 2 runs (64 to 68 atoms): 26 to 36 s each on 16 vCPUs (AMD EPYC).", "searches for saddles and their ends with a learned potential, and not DFT (68 atoms): 5 s on one shared H100.", "rev-vdW-DF2 force constants of an adsorbate by finite differences in our DFT code (68 atoms): 314 s on 16 vCPUs (AMD EPYC)."]}